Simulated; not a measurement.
{"formula": "Y6WO12", "space_group": "R-3", "property": "a calculation that gave no result", "of": {"calculation": "a search for hops in a learned potential", "settings": {"ion": "O", "by": "interstitial"}}, "method": {"name": "a search for hops in a learned potential, for the crystal as relaxed in r²SCAN", "program": "UPET 0.3.1, and the DFT code"}, "notes": ["The remaining notes are on the crystal's structure and ground state.", "In a wide-gap oxide of Ti, V, Nb, Ta, Mo or W, the gap in r²SCAN is typically 0 to 15% below the measured edge of absorption, by our tests."], "caution": "Some of these results are doubtful; see the notes after them.", "structure": {"cell": {"a": 9.762, "c": 9.324}, "sites": [["Y", "18f", 0.0419, 0.2545, 0.6439], ["W", "3a", 0, 0, 0], ["O", "18f", 0.0318, 0.2234, 0.4002], ["O", "18f", 0.0374, 0.1824, 0.8878]], "relaxed_in": "r²SCAN", "starting_structure": "a measured one from the Crystallography Open Database"}, "ground_state": {"method": "r²SCAN", "program": "dft", "energy_above_hull_meV_per_atom": 0, "magnetic_order": "none"}, "notes_on_the_results": {"notes": ["No barrier is given for interstitial O, since the search in the learned potential failed to reach the saddle of a hop that may decide the barrier, and a second search, in PET-OMat, gave no sound path either. So DFT had no sound path to calculate. The search ran in the learned potential PET-MAD, in a supercell of 57 atoms that repeats every 9.3 Å, with the crystal's lattice held. The interstitial and its saddles were then relaxed again in a cell of 171 atoms (13.5 Å), whose energies are given. The potential has no notion of charge. The interstitial can rest in several forms. Form A is at (0.05, 0.48, 0.53), with 1 O at 1.47 Å. Form B, which is 0.17 eV higher, is at (0.03, 0.18, 0.31), with 3 Y at 2.19 to 2.52 Å and 1 O at 1.45 Å. Form C, which is 0.27 eV higher, is at (0.02, 0.10, 0.37), with 2 Y at 2.15 to 2.19 Å and 1 O at 1.46 Å. Form D, which is 0.85 eV lower, is at (0.00, 0.00, 0.25), with 1 W at 2.01 Å and 3 Y at 2.30 Å. Energies are counted from the interstitial's lowest form. The interstitial's lowest hop is one from form B to form B, in which 2 atoms move together, by 3.45 and 0.91 Å, with its saddle at 2.15 eV in the smaller cell. A saddle that is given only for the smaller cell couldn't be followed into the larger. Of 40 candidate hops, 1 was followed to a saddle. As the potential relaxes them, without DFT, the hops that it followed to a saddle cross the crystal along c at 2.15 eV, which is at best an upper limit. That figure doesn't count as a value. Halfway along, and roughly relaxed by the potential in the smaller cell, 4 hops whose saddles weren't reached lie at 0.13 eV, 0.23 eV, 0.41 eV and 1.28 eV. The search broke down there, so that is no result. Their bands had their highest images at 0.85 eV, 1.79 eV, 18.16 eV and 18.28 eV when given up, which is no result either. The search was then repeated with PET-OMat as the potential. As the potential relaxes them, without DFT, the hops that it followed to a saddle cross the crystal in the ab plane at 0.76 eV, which is at best an upper limit. That figure doesn't count as a value. Halfway along, and roughly relaxed by the potential in the smaller cell, 3 hops whose saddles weren't reached lie at 0.18 eV, 0.21 eV and 0.32 eV. The search broke down there, so that is no result. 2 of their bands had their highest images at 7.56 eV and 11.41 eV when given up, which is no result either. Every barrier, place, length and energy here, but the perfect crystal's, comes from structures that the learned potential relaxed and DFT didn't. Fixed settings of the search for hops, unless a run says otherwise: BFGS relaxes the defect's forms to 0.015 eV/Å or for 150 steps, whichever comes first. A band starts with 5 to 9 images between its ends, and has springs of 1 eV/Å² and the improved tangent. FIRE moves it to 0.3 eV/Å or for 25 steps, and then, with its top image climbing and looser limits for the others, to 0.04 eV/Å or for 80 steps. A band that passes a resting place is split there. A top image that hasn't settled is then moved on its own, by BFGS. A hop is given up if its ends relax to other places, if over 0.12 eV/Å is left on its top image, or if an atom jumps over 2.2 Å between images. In a larger cell BFGS relaxes each form and saddle to 0.01 eV/Å or for 110 steps, with a saddle kept from moving along its band. Any band still running 120 minutes into the search is stopped, and so is any relaxation at 180 minutes. Within one search, any second potential only recalculates the energies, with no atom moved, and its figures aren't given here.", "In hindsight, the atoms don't move in step in the hop whose moves are 3.45 and 0.91 Å, though they're said to move together. At the top of its path, at least one of them has under a third of the fastest one's pace, for the length of its move."]}, "run_times": {"this_calculation": ["The learned potential PET-MAD, relaxations and nudged elastic bands for an interstitial's hops (58 atoms, at least 1 path, minima and saddles relaxed again with 172 atoms): 49 min on 16 vCPUs (Intel Xeon).", "The learned potential PET-OMat, relaxations and nudged elastic bands for an interstitial's hops (58 atoms, at least 16 paths, minima and saddles relaxed again with 172 atoms): 83 min on 16 vCPUs (AMD EPYC).", "Together these used 35 vCPU-hours."]}}